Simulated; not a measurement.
{"formula": "Rb2MgSn", "space_group": "Cmcm", "property": "refractive index and optical absorption", "method": {"name": "r²SCAN by independent particles, moved to HSE06's gap, without excitons, local fields, phonons or spin–orbit coupling", "program": "dft", "known_error": "In our tests on 54 crystals with direct gaps over 1.2 eV, it missed the refractive index measured below the gap by 3% on average, while Abbe numbers were about a quarter too high, and absorption near the edge was often only half the measured."}, "caution": "The crystal's structure or ground state is in some doubt; see the notes after the results.", "structure": {"cell": {"a": 11.533, "b": 8.977, "c": 6.695}, "sites": [["Rb", "8g", 0.1693, 0.3641, 0.25], ["Mg", "4a", 0, 0, 0], ["Sn", "4c", 0, 0.7519, 0.25]], "relaxed_in": "r²SCAN", "starting_structure": "a calculated one from the Open Quantum Materials Database"}, "values": {"refractive_index_at_long_wavelengths": 3.26, "electronic_permittivity": 10.6, "refractive_index_at_589_nm": 3.26, "refractive_index_at_589_nm_by_polarisation": {"along a": 2.17, "along b": 3.58, "along c": 3.86}, "birefringence_at_long_wavelengths": 0.615, "birefringence_at_589_nm": 1.685, "abbe_number": null, "onset_of_direct_absorption_at_1_per_μm_eV": 0.85, "onset_above_band_gap_eV": 0.41, "onset_of_direct_absorption_at_10_per_μm_eV": 1.49, "direct_absorption_at_589_nm_per_μm": 63, "efficiency_of_an_ideal_solar_cell_0.5_μm_thick_by_direct_absorption_percent": 9.1}, "ground_state": {"method": "r²SCAN", "program": "dft", "energy_above_hull_meV_per_atom": 0, "magnetic_order": "none"}, "notes_on_the_results": {"notes": ["Every transition is moved up by 0.06 eV, which makes the least direct gap 0.71 eV, as in HSE06. The band gap in HSE06 is 0.44 eV, and without phonons nothing is absorbed between the two.", "The transition across r²SCAN's least direct gap, at Γ, is forbidden or nearly so: its Kane energy 2|p|²/m is under 0.01 eV. The first transition at that point whose mean Kane energy is 1 eV or more lies 0.11 eV higher.", "Some polarisation reaches 1 per μm at 0.78 eV, and at 1.01 eV all of them do, a spread of 0.23 eV. By axis, it is first reached at 0.78 eV along a, 1.01 eV along b and 0.85 eV along c.", "Up to 8 eV, the mean ε₂, smoothed by 0.1 eV, has peaks of 21 at 1.9 eV, 7.1 at 3.2 eV and 7.5 at 3.9 eV.", "Light of 589 nm lies above the direct gap, so the index there is the real part of a complex one, which we haven't tested and which can change fast with the wavelength. The mean index doesn't rise from 656 nm to 486, where it is 4.05 and 1.60, so it has no Abbe number.", "Sunlight (AM1.5G) offers 66.8 mA/cm² above the band gap of 0.44 eV, of which a film 500 nm thick on a mirror, with no reflection at its front, absorbs 53.7 by direct transitions. With only the radiative loss of a perfect absorber with that gap, a film's efficiency would be 9.1%.", "The onsets share the error of HSE06's gap. In our tests on 27 semiconductors to which it gave under 1 eV, HSE06 missed the measured gap by 0.2 eV on average.", "The remaining notes are on the crystal's structure and ground state.", "In r²SCAN, a gap as narrow as this crystal's is often half the real one, or less."]}, "run_times": {"this_property": ["HSE06 single point with band energies (8 atoms, 54 k-points, bands at 6 k-points): 18 s on 16 vCPUs (AMD EPYC).", "r²SCAN single point with independent-particle optics (8 atoms, 90 k-points, 100 bands, k·p interpolation between the k-points): 53 s on 4 vCPUs (Intel Xeon).", "r²SCAN single point with independent-particle optics (8 atoms, 90 k-points, 1 k-point for the optics, 16 empty bands): 26 s on 4 vCPUs (Intel Xeon).", "Together these used 10 vCPU-minutes."]}}